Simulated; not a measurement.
{"material": "amorphous SiO₂/largely crystalline HfO₂ with an oxide layer of 75% Ba and 25% Rb", "family": "dipole layers between amorphous silica and largely crystalline hafnia", "design": {"dopant": "Ba", "codopant": "Rb", "share": 25}, "added_cations_1e14_per_cm2": {"Ba": 5.44, "Rb": 1.81}, "method": "Learned potentials made this structure. NEP89 quenched the two films, and PET-MAD relaxed them, and then, with every mass set to 25 u, melted the middle of the stack at 5000 K, held it at 3200 K for 4.5 ps, cooled it to 1400 K in 9 ps and then to 100 K, and relaxed it. r²SCAN at 500 eV (PAW, Γ point, dipole correction) then relaxed it for up to 12 steps, towards 0.12 eV/Å. Atoms tagged 0 stayed where the potentials put them, and those tagged 2 moved as one body. The undoped stacks' and crystalline oxides' values were calculated beforehand in the DFT code, with the same PAW files. A threshold shift is the vacuum step of a blank, which is the same stack with a layer of HfO₂, less this stack's.", "check_against_measurements": "This method missed its check: for six elements, differences between mean shifts were 0.32 V off, where 0.25 was allowed and predicting no change gives 0.44. That supports a large change's direction, and not its size. The other quantities are unchecked. No measured shift was compared for Ba. No measured shift was compared for Rb.", "limits": "There is no silicon channel, gate metal or fixed charge, and the layer was put at the interface by hand. The potentials have no explicit long-range electrostatics. PET-MAD's energies favour large dipoles more than r²SCAN's do, so it probably exaggerates differences between layers. The slab's free faces can set its gap. The melt's height is fixed by an assumed volume for each oxide, which the added thickness mostly repeats.", "note": "This is one small glass. Its step scatters from glass to glass by 0.6 to 1.2 V, depending on the layer, so only the mean of many is a prediction. A state's shares are as the DFT code divides it among the atoms, and another division would give other shares.", "zero_of_the_shifts": "The blank only adds HfO₂ to HfO₂, which should shift nothing, yet its vacuum step lies 0.26 ± 0.05 V from that of the stack with no layer, for an unknown cause. So the zero of these shifts is unsure by about that much, and those from the blank were mostly more negative than the measured ones.", "threshold_shift_of_all_cells_V": {"mean": -1.419, "standard_error": 0.091, "cells": 123, "mean_from_the_stack_with_no_layer": -1.155}, "r2SCAN": {"vacuum_step_hafnia_less_silica_eV": 0.974, "slab_gap_eV": 3.28, "highest_filled_state_shares": {"O": 0.95, "Si": 0.0, "Hf": 0.05, "Rb": 0.0, "Ba": 0.0}, "lowest_empty_state_shares": {"O": 0.66, "Si": 0.21, "Hf": 0.01, "Rb": 0.04, "Ba": 0.07}, "threshold_shift_V": -2.325, "largest_force_left_eV_per_angstrom": 0.059, "dopants": {"Ba": {"effective_coordination_number": 5.94, "oxygen_bond_angstrom": 2.701, "share_of_its_oxygens_on_Si": 0.47, "share_of_its_oxygens_on_Hf": 0.53}, "Rb": {"effective_coordination_number": 3.93, "oxygen_bond_angstrom": 2.88, "share_of_its_oxygens_on_Si": 0.56, "share_of_its_oxygens_on_Hf": 0.44}}, "Si_O_Si_bridges": 46, "oxygens_on_one_Si": 5, "O_O_bonds": 0}, "structure_from_the_learned_potentials": {"cell_angstrom": [10.5, 10.5, 29.0], "elements": "O O O O Si O O Si O Si O Si O O O O O Si Si O O Si Si Si O Si O O O Si O O O Si Si O O O Si O Si O O Si O Si O O Si O O O O O Si O O O O O O Si O Si Si O O O Si O O Si O O Hf O O O O O Hf O Hf Hf O O O Hf Hf O Hf Hf O O Hf Hf O O O O O O O O O Hf O O Hf Hf O O O O O O O Hf O O O Hf Hf Hf O Hf Hf O O O Hf O O O Hf O O O Hf O Hf O Hf O O Rb O O Ba O O Ba Ba Ba Rb O Ba O Ba", "tags": "111010101100111010101010011111110101000001110000000000011001110011110001112212122212112122222111111122121221212212112121112111222212211221112122111111111111111", "positions_angstrom": [[2.544, 6.018, 11.406], [7.736, 8.039, 9.577], [9.538, 2.432, 11.901], [5.884, 2.443, 5.294], [0.337, 1.862, 11.174], [0.564, 1.267, 5.209], [6.463, 0.563, 12.238], [8.22, 1.629, 8.094], [9.122, 5.994, 8.937], [2.495, 4.796, 10.314], [4.979, 0.571, 7.06], [3.121, 4.092, 7.477], [6.996, 8.268, 12.064], [0.742, 9.594, 9.525], [1.516, 8.454, 11.846], [8.508, 2.124, 5.055], [9.555, 8.637, 11.439], [9.2, 8.319, 5.671], [1.643, 8.471, 8.763], [8.0, 7.351, 5.065], [5.708, 0.867, 9.728], [5.835, 0.018, 8.313], [7.984, 8.846, 10.991], [1.862, 1.843, 8.571], [3.276, 1.653, 5.425], [4.523, 7.783, 8.841], [8.038, 2.089, 9.612], [3.197, 4.961, 8.841], [0.859, 4.56, 9.984], [1.286, 6.992, 11.175], [8.638, 4.593, 10.896], [1.146, 7.124, 9.551], [7.012, 6.582, 7.342], [9.898, 5.369, 10.236], [3.934, 6.487, 5.964], [3.174, 8.664, 9.267], [9.583, 1.3, 7.291], [5.411, 6.386, 5.27], [4.66, 1.943, 6.244], [0.157, 7.94, 5.022], [6.974, 6.236, 5.741], [0.516, 0.369, 11.807], [3.031, 1.716, 9.69], [8.31, 3.49, 12.073], [1.915, 0.639, 7.48], [9.534, 1.0, 5.688], [1.792, 3.168, 7.609], [2.84, 7.321, 5.105], [8.152, 7.243, 8.303], [7.395, 0.229, 7.906], [2.162, 9.77, 5.219], [4.149, 7.168, 7.406], [7.429, 4.682, 5.423], [3.195, 5.057, 6.189], [1.643, 8.293, 5.602], [3.877, 1.37, 12.322], [5.041, 6.785, 9.93], [9.048, 9.944, 5.42], [7.467, 2.858, 7.336], [10.403, 6.243, 11.564], [3.627, 3.805, 10.998], [7.024, 1.16, 10.817], [4.41, 3.12, 7.333], [1.981, 0.748, 5.834], [3.132, 2.249, 11.278], [0.51, 1.846, 9.547], [5.559, 8.981, 8.525], [1.611, 2.646, 11.796], [7.337, 3.072, 5.728], [9.196, 7.953, 7.274], [1.437, 8.235, 7.199], [0.376, 9.46, 11.106], [5.834, 3.357, 18.293], [0.326, 8.566, 20.377], [2.187, 0.528, 23.55], [0.435, 6.927, 23.974], [3.986, 3.192, 20.251], [2.191, 9.775, 21.966], [7.485, 0.592, 20.263], [5.688, 9.782, 21.962], [9.186, 0.529, 23.548], [5.688, 7.255, 22.163], [9.243, 9.97, 19.862], [5.687, 0.532, 23.546], [5.968, 6.039, 18.138], [6.896, 2.828, 11.532], [5.687, 2.005, 22.156], [5.693, 4.793, 19.779], [7.439, 8.369, 22.446], [7.438, 4.486, 23.919], [5.687, 5.781, 23.551], [0.439, 3.114, 22.448], [3.939, 4.486, 23.923], [0.46, 3.504, 20.315], [7.458, 7.205, 18.668], [0.196, 7.216, 17.596], [4.142, 9.064, 15.686], [4.494, 1.54, 16.324], [0.402, 0.519, 19.748], [10.375, 0.471, 15.791], [0.438, 4.484, 23.919], [9.188, 7.25, 22.153], [7.064, 10.38, 15.642], [7.441, 6.929, 23.973], [8.924, 3.382, 18.339], [7.438, 3.119, 22.445], [2.188, 7.247, 22.16], [7.381, 8.517, 20.306], [3.936, 8.367, 22.45], [9.343, 4.748, 19.697], [7.438, 9.737, 23.921], [0.436, 9.734, 23.917], [7.392, 3.362, 20.394], [2.188, 1.998, 22.158], [2.867, 0.728, 18.669], [5.63, 0.803, 18.538], [3.936, 6.927, 23.978], [5.816, 9.797, 19.884], [9.189, 2.001, 22.158], [8.988, 6.086, 17.993], [3.952, 8.966, 20.216], [2.253, 4.578, 19.819], [3.937, 3.118, 22.448], [5.359, 10.222, 16.635], [3.873, 5.766, 19.788], [1.99, 9.708, 19.729], [2.187, 5.778, 23.551], [5.687, 4.533, 21.964], [3.937, 1.678, 23.974], [3.939, 9.736, 23.923], [4.043, 2.272, 18.233], [7.437, 1.679, 23.972], [9.185, 9.778, 21.963], [8.714, 0.706, 18.06], [7.404, 2.104, 18.868], [9.189, 4.527, 21.962], [0.438, 1.676, 23.977], [0.727, 5.797, 19.147], [8.889, 9.943, 16.463], [9.034, 8.7, 18.235], [9.187, 5.78, 23.545], [1.643, 8.638, 18.029], [0.439, 8.364, 22.445], [2.19, 4.526, 21.967], [6.02, 8.792, 18.052], [8.167, 6.831, 14.027], [9.775, 8.23, 15.88], [2.61, 3.678, 18.013], [4.742, 9.326, 11.963], [1.362, 6.493, 16.232], [8.145, 4.01, 13.549], [0.53, 2.035, 17.778], [1.606, 9.243, 15.174], [3.744, 6.98, 17.428], [0.463, 4.38, 14.638], [7.543, 5.844, 20.137], [6.148, 4.457, 9.514], [8.075, 10.388, 10.53], [5.923, 2.15, 14.024]]}, "structure_after_r2SCAN": {"cell_angstrom": [10.5, 10.5, 29.0], "elements": "O O O O Si O O Si O Si O Si O O O O O Si Si O O Si Si Si O Si O O O Si O O O Si Si O O O Si O Si O O Si O Si O O Si O O O O O Si O O O O O O Si O Si Si O O O Si O O Si O O Hf O O O O O Hf O Hf Hf O O O Hf Hf O Hf Hf O O Hf Hf O O O O O O O O O Hf O O Hf Hf O O O O O O O Hf O O O Hf Hf Hf O Hf Hf O O O Hf O O O Hf O O O Hf O Hf O Hf O O Rb O O Ba O O Ba Ba Ba Rb O Ba O Ba", "tags": "111010101100111010101010011111110101000001110000000000011001110011110001112212122212112122222111111122121221212212112121112111222212211221112122111111111111111", "positions_angstrom": [[2.493, 6.022, 11.442], [7.672, 7.866, 9.647], [9.525, 2.509, 11.863], [5.884, 2.443, 5.294], [0.294, 1.871, 11.147], [0.564, 1.267, 5.209], [6.53, 0.673, 12.261], [8.22, 1.629, 8.094], [9.184, 6.0, 8.849], [2.475, 4.831, 10.312], [4.979, 0.571, 7.06], [3.121, 4.092, 7.477], [6.876, 8.185, 12.132], [0.607, 9.553, 9.457], [1.409, 8.492, 11.772], [8.508, 2.124, 5.055], [9.432, 8.647, 11.465], [9.2, 8.319, 5.671], [1.629, 8.499, 8.752], [8.0, 7.351, 5.065], [5.677, 0.938, 9.668], [5.835, 0.018, 8.313], [7.838, 8.759, 11.039], [1.862, 1.843, 8.571], [3.276, 1.653, 5.425], [4.475, 7.85, 8.844], [8.13, 1.997, 9.633], [3.191, 4.957, 8.84], [0.854, 4.546, 9.973], [1.26, 7.009, 11.145], [8.605, 4.6, 10.786], [1.239, 7.113, 9.514], [7.012, 6.582, 7.342], [9.889, 5.364, 10.176], [3.934, 6.487, 5.964], [3.153, 8.797, 9.19], [9.583, 1.3, 7.291], [5.411, 6.386, 5.27], [4.66, 1.943, 6.244], [0.157, 7.94, 5.022], [6.974, 6.236, 5.741], [0.363, 0.359, 11.746], [3.039, 1.752, 9.663], [8.233, 3.499, 11.956], [1.915, 0.639, 7.48], [9.534, 1.0, 5.688], [1.792, 3.168, 7.609], [2.84, 7.321, 5.105], [8.152, 7.243, 8.303], [7.395, 0.229, 7.906], [2.162, 9.77, 5.219], [4.149, 7.168, 7.406], [7.429, 4.682, 5.423], [3.195, 5.057, 6.189], [1.643, 8.293, 5.602], [3.918, 1.409, 12.254], [4.898, 6.825, 9.946], [9.048, 9.944, 5.42], [7.467, 2.858, 7.336], [10.361, 6.271, 11.476], [3.581, 3.834, 11.014], [6.97, 1.148, 10.772], [4.41, 3.12, 7.333], [1.981, 0.748, 5.834], [3.118, 2.265, 11.247], [0.512, 1.836, 9.528], [5.586, 8.971, 8.495], [1.596, 2.578, 11.791], [7.337, 3.072, 5.728], [9.196, 7.953, 7.274], [1.437, 8.235, 7.199], [0.23, 9.451, 11.035], [4.735, 3.515, 17.595], [-0.784, 8.729, 19.652], [1.068, 0.667, 22.858], [-0.684, 7.065, 23.282], [2.859, 3.315, 19.53], [1.071, 9.914, 21.273], [6.375, 0.754, 19.592], [4.569, 9.921, 21.27], [8.067, 0.668, 22.856], [4.568, 7.394, 21.471], [8.122, 10.134, 19.194], [4.568, 0.671, 22.854], [4.889, 6.191, 17.442], [6.82, 2.884, 11.368], [4.568, 2.144, 21.464], [4.595, 4.938, 19.097], [6.319, 8.508, 21.754], [6.319, 4.625, 23.227], [4.568, 5.92, 22.859], [-0.68, 3.253, 21.756], [2.819, 4.624, 23.23], [-0.661, 3.638, 19.603], [6.365, 7.357, 18.024], [-0.856, 7.41, 17.062], [3.189, 9.21, 14.925], [3.521, 1.74, 15.643], [-0.748, 0.714, 19.06], [9.237, 0.569, 15.103], [-0.682, 4.623, 23.227], [8.069, 7.389, 21.461], [5.93, 10.424, 14.944], [6.321, 7.068, 23.281], [7.774, 3.538, 17.644], [6.319, 3.257, 21.753], [1.068, 7.386, 21.468], [6.276, 8.68, 19.63], [2.817, 8.506, 21.758], [8.214, 4.873, 19.03], [6.319, 9.875, 23.229], [-0.683, 9.873, 23.224], [6.285, 3.526, 19.701], [1.068, 2.136, 21.466], [1.727, 0.913, 17.922], [4.473, 0.966, 17.912], [2.816, 7.066, 23.286], [4.708, 9.953, 19.22], [8.069, 2.139, 21.466], [7.902, 6.251, 17.347], [2.83, 9.128, 19.476], [1.133, 4.694, 19.134], [2.818, 3.257, 21.755], [4.259, 10.401, 16.0], [2.768, 5.882, 19.125], [0.867, 9.941, 19.068], [1.068, 5.917, 22.859], [4.568, 4.672, 21.272], [2.818, 1.816, 23.282], [2.82, 9.874, 23.231], [2.922, 2.45, 17.537], [6.317, 1.818, 23.279], [8.066, 9.917, 21.271], [7.522, 0.849, 17.309], [6.271, 2.245, 18.201], [8.069, 4.666, 21.27], [-0.682, 1.814, 23.285], [-0.368, 5.953, 18.53], [7.794, 10.02, 15.772], [7.934, 8.856, 17.579], [8.068, 5.919, 22.853], [0.544, 8.905, 17.362], [-0.681, 8.502, 21.753], [1.07, 4.665, 21.274], [4.939, 8.959, 17.38], [7.187, 6.421, 14.294], [8.731, 8.323, 15.298], [1.471, 3.833, 17.27], [4.695, 9.416, 12.498], [0.38, 6.724, 15.73], [8.002, 4.021, 13.416], [-0.642, 2.19, 17.063], [0.532, 9.322, 14.574], [2.672, 7.294, 16.976], [0.388, 4.461, 14.307], [6.42, 6.004, 19.48], [6.075, 4.595, 9.523], [7.855, 10.255, 10.458], [5.747, 2.401, 13.892]]}, "run_times": ["melt and quench of 2 cells with the learned potential PET-MAD, 64 runs (159 atoms): 1,761 to 6,635 s each on 4 vCPUs (AMD EPYC, Intel Xeon).", "r²SCAN relaxation, 123 runs (159 atoms): 126 to 4,817 s each on 16 vCPUs (AMD EPYC, Intel Xeon).", "HSE06 single point, 4 runs (159 atoms): 655 to 1,001 s each on 16 vCPUs (Intel Xeon)."]}